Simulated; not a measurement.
{"material": "amorphous SiO₂/largely crystalline HfO₂ with an oxide layer of Pb", "family": "dipole layers between amorphous silica and largely crystalline hafnia", "design": {"dopant": "Pb", "codopant": null, "share": 50}, "added_cations_1e14_per_cm2": {"Pb": 7.26}, "method": "Learned potentials made this structure. NEP89 quenched the two films, and PET-MAD relaxed them, and then, with every mass set to 25 u, melted the middle of the stack at 5000 K, held it at 3200 K for 4.5 ps, cooled it to 1400 K in 9 ps and then to 100 K, and relaxed it. r²SCAN at 500 eV (PAW, Γ point, dipole correction) then relaxed it for up to 12 steps, towards 0.12 eV/Å. Atoms tagged 0 stayed where the potentials put them, and those tagged 2 moved as one body. The undoped stacks' and crystalline oxides' values were calculated beforehand in the DFT code, with the same PAW files. A threshold shift is the vacuum step of a blank, which is the same stack with a layer of HfO₂, less this stack's.", "check_against_measurements": "This method missed its check: for six elements, differences between mean shifts were 0.32 V off, where 0.25 was allowed and predicting no change gives 0.44. That supports a large change's direction, and not its size. The other quantities are unchecked. No measured shift was compared for Pb.", "limits": "There is no silicon channel, gate metal or fixed charge, and the layer was put at the interface by hand. The potentials have no explicit long-range electrostatics. PET-MAD's energies favour large dipoles more than r²SCAN's do, so it probably exaggerates differences between layers. The slab's free faces can set its gap. The melt's height is fixed by an assumed volume for each oxide, which the added thickness mostly repeats.", "note": "This is one small glass. Its step scatters from glass to glass by 0.6 to 1.2 V, depending on the layer, so only the mean of many is a prediction. A state's shares are as the DFT code divides it among the atoms, and another division would give other shares.", "zero_of_the_shifts": "The blank only adds HfO₂ to HfO₂, which should shift nothing, yet its vacuum step lies 0.26 ± 0.05 V from that of the stack with no layer, for an unknown cause. So the zero of these shifts is unsure by about that much, and those from the blank were mostly more negative than the measured ones.", "threshold_shift_of_all_cells_V": {"mean": -0.876, "standard_error": 0.071, "cells": 128, "mean_from_the_stack_with_no_layer": -0.611}, "r2SCAN": {"vacuum_step_hafnia_less_silica_eV": -1.281, "slab_gap_eV": 3.304, "highest_filled_state_shares": {"O": 0.7, "Si": 0.02, "Hf": 0.02, "Pb": 0.26}, "lowest_empty_state_shares": {"O": 0.39, "Si": 0.02, "Hf": 0.05, "Pb": 0.55}, "threshold_shift_V": -0.345, "largest_force_left_eV_per_angstrom": 0.114, "dopants": {"Pb": {"effective_coordination_number": 3.71, "oxygen_bond_angstrom": 2.398, "share_of_its_oxygens_on_Si": 0.48, "share_of_its_oxygens_on_Hf": 0.7}}, "Si_O_Si_bridges": 43, "oxygens_on_one_Si": 10, "O_O_bonds": 0}, "structure_from_the_learned_potentials": {"cell_angstrom": [10.5, 10.5, 30.0], "elements": "O Si O O O O O O O O O O O Si Si Si O O Si Si O O O O Si Si O Si Si O Si O Si O O O O Si O Si Si O O O Si O O O O O Si O O O O O O O Si O Si O Si O O Si Si Si Si O O O O Hf O O O Hf O O O Hf O O Hf O O Hf Hf O O Hf O O O O Hf O O O O Hf Hf O Hf O Hf Hf O Hf O O O Hf O O Hf O O Hf O O O Hf Hf O Hf O O O O Hf Hf O O Hf O O O O O Hf O O O O O Pb O O Pb O O Pb O Pb Pb Pb Pb Pb", "tags": "1001100011101111001100100000111001101100011111010110100111100001110011001211212221112211222111111221212222212112122211212211211122122112211122211111111111111111", "positions_angstrom": [[6.49, 8.85, 12.735], [8.002, 7.991, 6.267], [7.133, 3.147, 7.638], [7.835, 6.632, 9.725], [2.869, 5.933, 11.233], [8.863, 3.274, 5.73], [6.727, 7.056, 5.88], [1.797, 2.548, 8.717], [2.193, 6.905, 13.722], [8.82, 4.808, 12.034], [2.684, 8.08, 9.688], [3.029, 1.208, 6.803], [0.781, 9.362, 11.579], [5.265, 9.732, 12.32], [10.358, 5.031, 11.475], [5.108, 5.055, 14.287], [7.755, 9.486, 5.606], [6.931, 1.698, 5.381], [7.221, 4.42, 12.046], [1.305, 0.382, 11.233], [6.109, 5.636, 8.013], [7.339, 0.576, 7.742], [0.057, 3.999, 10.222], [2.779, 5.827, 8.619], [5.842, 5.8, 6.426], [6.678, 1.872, 8.508], [9.803, 2.257, 8.186], [6.895, 0.259, 6.183], [3.476, 9.469, 9.788], [5.042, 0.935, 18.17], [2.439, 5.661, 12.77], [10.271, 7.116, 8.398], [10.006, 3.238, 6.868], [10.489, 6.657, 11.212], [7.062, 2.866, 12.384], [5.298, 10.439, 6.185], [6.5, 4.719, 10.617], [7.106, 1.441, 11.622], [10.113, 4.796, 7.313], [2.876, 5.554, 7.019], [8.895, 7.682, 9.057], [7.175, 1.812, 10.034], [8.169, 0.495, 12.307], [4.465, 9.227, 11.036], [10.091, 8.241, 11.496], [4.259, 9.298, 16.276], [8.03, 8.326, 7.852], [6.432, 5.139, 13.28], [1.516, 6.285, 6.434], [1.829, 1.001, 12.625], [4.905, 10.278, 15.171], [4.183, 9.732, 8.351], [5.597, 0.818, 11.924], [0.881, 2.665, 6.218], [4.234, 6.1, 6.296], [9.251, 8.732, 10.206], [3.709, 4.761, 13.371], [2.502, 0.199, 10.143], [3.366, 6.628, 9.886], [3.01, 3.944, 6.826], [10.464, 6.344, 6.974], [6.355, 4.455, 5.611], [4.367, 0.51, 7.389], [1.043, 4.742, 12.587], [0.223, 1.362, 10.518], [6.363, 5.962, 9.568], [2.219, 2.569, 7.137], [7.271, 3.165, 6.025], [0.33, 2.567, 9.447], [4.994, 6.746, 9.958], [9.401, 7.14, 5.968], [5.075, 1.674, 8.291], [0.129, 4.879, 20.636], [9.285, 10.072, 24.191], [7.996, 7.853, 20.903], [0.565, 2.204, 20.924], [5.784, 8.608, 22.797], [9.388, 3.287, 20.412], [2.284, 0.831, 22.611], [2.285, 3.356, 22.799], [7.535, 0.865, 24.566], [5.967, 1.467, 19.962], [2.121, 8.839, 17.932], [2.939, 4.147, 19.939], [7.534, 7.49, 23.087], [4.033, 6.116, 24.558], [6.086, 3.17, 18.747], [3.045, 0.107, 17.534], [2.285, 10.073, 24.192], [4.036, 8.924, 24.618], [9.283, 0.826, 22.608], [1.797, 8.758, 19.841], [2.387, 2.102, 18.069], [9.083, 7.121, 18.316], [7.874, 8.086, 15.305], [8.145, 4.899, 19.828], [0.238, 6.378, 17.174], [4.035, 0.866, 24.562], [2.285, 8.606, 22.8], [2.701, 0.08, 19.67], [5.785, 6.082, 22.606], [2.017, 5.744, 20.527], [4.034, 2.241, 23.092], [9.284, 3.351, 22.802], [5.785, 4.825, 24.188], [7.532, 3.676, 24.617], [4.033, 7.492, 23.089], [5.516, 2.474, 16.79], [7.534, 8.924, 24.614], [9.395, 6.543, 20.174], [4.263, 2.026, 20.918], [0.536, 3.673, 24.617], [9.519, 2.996, 18.488], [5.786, 10.074, 24.191], [9.286, 8.603, 22.799], [0.532, 6.114, 24.567], [8.773, 9.768, 20.91], [3.243, 7.402, 20.546], [9.288, 6.075, 22.606], [2.43, 2.132, 20.062], [2.279, 6.08, 22.608], [4.035, 3.675, 24.617], [6.509, 5.6, 17.704], [8.002, 9.679, 13.91], [0.534, 7.486, 23.092], [1.497, 0.304, 16.271], [7.978, 4.196, 17.693], [0.166, 7.81, 15.847], [0.535, 8.922, 24.619], [7.534, 6.117, 24.558], [6.486, 0.011, 15.082], [2.284, 4.824, 24.19], [7.533, 2.238, 23.092], [0.519, 7.498, 21.095], [10.368, 9.693, 19.88], [0.535, 2.238, 23.091], [5.784, 3.358, 22.797], [9.289, 5.093, 16.534], [7.27, 10.436, 19.89], [4.218, 1.227, 15.624], [5.787, 0.832, 22.61], [9.285, 4.823, 24.191], [0.532, 0.863, 24.563], [7.385, 2.694, 16.518], [4.281, 9.981, 13.651], [1.107, 6.668, 18.962], [9.328, 8.312, 12.905], [3.727, 2.084, 13.235], [1.575, 5.024, 16.597], [9.664, 10.41, 14.77], [5.654, 5.177, 19.84], [5.041, 6.442, 15.056], [7.627, 2.349, 20.954], [1.252, 9.574, 14.243], [5.09, 3.779, 15.296], [6.879, 7.802, 17.275], [9.965, 9.862, 16.9], [9.06, 6.487, 14.396], [0.782, 2.934, 16.589], [3.09, 7.006, 15.873]]}, "structure_after_r2SCAN": {"cell_angstrom": [10.5, 10.5, 30.0], "elements": "O Si O O O O O O O O O O O Si Si Si O O Si Si O O O O Si Si O Si Si O Si O Si O O O O Si O Si Si O O O Si O O O O O Si O O O O O O O Si O Si O Si O O Si Si Si Si O O O O Hf O O O Hf O O O Hf O O Hf O O Hf Hf O O Hf O O O O Hf O O O O Hf Hf O Hf O Hf Hf O Hf O O O Hf O O Hf O O Hf O O O Hf Hf O Hf O O O O Hf Hf O O Hf O O O O O Hf O O O O O Pb O O Pb O O Pb O Pb Pb Pb Pb Pb", "tags": "1001100011101111001100100000111001101100011111010110100111100001110011001211212221112211222111111221212222212112122211212211211122122112211122211111111111111111", "positions_angstrom": [[6.525, 8.871, 12.687], [8.002, 7.991, 6.267], [7.133, 3.147, 7.638], [7.829, 6.648, 9.73], [2.886, 5.952, 11.22], [8.863, 3.274, 5.73], [6.727, 7.056, 5.88], [1.797, 2.548, 8.717], [2.201, 6.928, 13.701], [8.84, 4.829, 11.993], [2.678, 8.095, 9.685], [3.029, 1.208, 6.803], [0.814, 9.384, 11.551], [5.292, 9.755, 12.3], [10.383, 5.051, 11.45], [5.144, 5.11, 14.261], [7.755, 9.486, 5.606], [6.931, 1.698, 5.381], [7.242, 4.442, 12.028], [1.326, 0.409, 11.212], [6.109, 5.636, 8.013], [7.339, 0.576, 7.742], [0.075, 4.018, 10.198], [2.779, 5.827, 8.619], [5.842, 5.8, 6.426], [6.678, 1.872, 8.508], [9.803, 2.257, 8.186], [6.895, 0.259, 6.183], [3.472, 9.483, 9.786], [5.113, 0.983, 18.137], [2.46, 5.685, 12.755], [10.271, 7.116, 8.398], [10.006, 3.238, 6.868], [10.52, 6.674, 11.176], [7.089, 2.887, 12.372], [5.298, 10.439, 6.185], [6.491, 4.732, 10.61], [7.14, 1.462, 11.613], [10.113, 4.796, 7.313], [2.876, 5.554, 7.019], [8.895, 7.682, 9.057], [7.191, 1.837, 10.025], [8.215, 0.52, 12.283], [4.45, 9.253, 11.044], [10.132, 8.258, 11.461], [4.335, 9.355, 16.266], [8.03, 8.326, 7.852], [6.468, 5.167, 13.26], [1.516, 6.285, 6.434], [1.872, 1.034, 12.59], [4.965, 10.321, 15.146], [4.183, 9.732, 8.351], [5.633, 0.835, 11.901], [0.881, 2.665, 6.218], [4.234, 6.1, 6.296], [9.269, 8.748, 10.186], [3.741, 4.804, 13.358], [2.505, 0.226, 10.108], [3.37, 6.647, 9.872], [3.01, 3.944, 6.826], [10.464, 6.344, 6.974], [6.355, 4.455, 5.611], [4.367, 0.51, 7.389], [1.068, 4.76, 12.561], [0.226, 1.38, 10.517], [6.36, 5.978, 9.564], [2.219, 2.569, 7.137], [7.271, 3.165, 6.025], [0.33, 2.578, 9.442], [4.997, 6.78, 9.931], [9.401, 7.14, 5.968], [5.075, 1.674, 8.291], [0.214, 4.939, 20.6], [9.372, 10.123, 24.15], [8.085, 7.904, 20.869], [0.648, 2.267, 20.884], [5.871, 8.659, 22.756], [9.475, 3.352, 20.384], [2.372, 0.882, 22.57], [2.372, 3.407, 22.758], [7.622, 0.916, 24.526], [6.052, 1.512, 19.929], [2.206, 8.894, 17.902], [3.013, 4.196, 19.924], [7.621, 7.541, 23.046], [4.12, 6.167, 24.517], [6.171, 3.216, 18.714], [3.114, 0.158, 17.517], [2.372, 10.124, 24.151], [4.123, 8.975, 24.577], [9.37, 0.876, 22.567], [1.886, 8.805, 19.809], [2.463, 2.152, 18.047], [9.148, 7.147, 18.274], [7.948, 8.072, 15.253], [8.217, 4.954, 19.801], [0.313, 6.405, 17.147], [4.122, 0.917, 24.521], [2.372, 8.657, 22.759], [2.776, 0.127, 19.658], [5.872, 6.133, 22.565], [2.101, 5.8, 20.486], [4.122, 2.292, 23.05], [9.372, 3.402, 22.761], [5.872, 4.876, 24.146], [7.619, 3.726, 24.576], [4.12, 7.543, 23.048], [5.569, 2.54, 16.763], [7.621, 8.975, 24.573], [9.472, 6.598, 20.14], [4.35, 2.074, 20.878], [0.623, 3.724, 24.576], [9.591, 3.042, 18.461], [5.873, 10.125, 24.15], [9.373, 8.654, 22.758], [0.619, 6.165, 24.526], [8.858, 9.83, 20.881], [3.329, 7.461, 20.505], [9.375, 6.126, 22.565], [2.514, 2.186, 20.033], [2.366, 6.131, 22.567], [4.122, 3.726, 24.576], [6.584, 5.62, 17.641], [8.055, 9.673, 13.868], [0.621, 7.537, 23.051], [1.566, 0.357, 16.241], [8.057, 4.225, 17.657], [0.27, 7.834, 15.83], [0.622, 8.973, 24.578], [7.621, 6.168, 24.518], [6.548, 0.021, 15.034], [2.371, 4.875, 24.149], [7.62, 2.289, 23.052], [0.608, 7.551, 21.053], [10.442, 9.75, 19.85], [0.622, 2.289, 23.05], [5.872, 3.409, 22.756], [9.368, 5.121, 16.498], [7.366, 10.487, 19.848], [4.295, 1.279, 15.573], [5.874, 0.883, 22.569], [9.372, 4.874, 24.15], [0.62, 0.914, 24.522], [7.432, 2.754, 16.463], [4.323, 10.013, 13.638], [1.199, 6.722, 18.92], [9.364, 8.323, 12.864], [3.776, 2.12, 13.204], [1.659, 5.055, 16.593], [9.705, 10.418, 14.748], [5.744, 5.248, 19.791], [5.1, 6.508, 15.01], [7.704, 2.41, 20.916], [1.3, 9.642, 14.218], [5.122, 3.84, 15.278], [6.918, 7.812, 17.205], [10.036, 9.906, 16.892], [9.182, 6.485, 14.376], [0.842, 2.973, 16.563], [3.149, 7.072, 15.83]]}, "run_times": ["melt and quench of 2 cells with the learned potential PET-MAD, 64 runs (160 atoms): 1,930 to 5,071 s each on 4 vCPUs (AMD EPYC, Intel Xeon).", "r²SCAN relaxation, 128 runs (160 atoms): 90 to 915 s each on 16 vCPUs (AMD EPYC, Intel Xeon).", "HSE06 single point, 4 runs (160 atoms): 415 to 471 s each on 16 vCPUs (AMD EPYC)."]}